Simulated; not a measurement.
{"formula": "Na4Pb", "space_group": "I4/m", "property": "relaxed structure and formation energy", "method": {"name": "r²SCAN", "program": "our DFT code", "known_error": "On alloys and other crystals with few anions or none in our tests, it missed measured formation enthalpies by 0.05 eV per atom and volumes by 1.5% on average. Its competing phases and elements may have used any of our builds. Put on one zero, their energies agreed within 0.13 meV per atom in nine of ten, but about one magnetic run in fifty ended in another state."}, "notes": ["A learned potential took the relaxation's first steps, and DFT finished it. No distortion of lower symmetry was looked for, except any that an order of spins or orbitals brings, so the crystal may be unstable against one.", "The values with spin–orbit coupling rest on a further run, with no atom moved. All the others leave it out. In our tests on six compounds, our DFT code and VASP differed by 0.01 eV per atom on average in the coupling's effect on the formation energy.", "The hull is built from a list of measured and predicted phases of these elements, in the same method. Most of those were relaxed by a learned potential and then loosely by DFT, which in a few left the potential's cell as it was.", "Without spin–orbit coupling, which lowers free atoms of Tl, Pb, Bi and Po, the cohesive energy is too high.", "The states at the Fermi level are averaged over about 0.1 eV.", "The formation energy is relative to bcc Na and fcc Pb.", "Our list of phases has no other structure of this formula, so none was compared."], "structure": {"cell": {"a": 7.497, "c": 5.304}, "sites": [["Na", "8h", 0.2189, 0.3833, 0], ["Pb", "2a", 0, 0, 0]], "relaxed_in": "r²SCAN", "before_relaxation": {"source": "a calculated one from the Alexandria database", "space_group": "I4/m", "cell": {"a": 7.673, "c": 5.192}, "sites": [["Na", "8h", 0.215, 0.3871, 0], ["Pb", "2a", 0, 0, 0]]}}, "values": {"formation_energy_eV_per_atom": -0.186, "energy_above_hull_meV_per_atom": 18, "cohesive_energy_eV_per_atom": 1.61, "band_gap_eV": 0.0, "states_at_fermi_level_per_eV_per_atom": 0.22, "unenhanced_sommerfeld_coefficient_mJ_per_K2_per_mol_of_atoms": 0.51, "density_g_per_cm3": 3.33, "volume_Å3_per_atom": 29.81, "magnetic_order": "none", "formation_energy_with_spin_orbit_eV_per_atom": -0.203, "band_gap_with_spin_orbit_eV": 0.0, "states_at_fermi_level_with_spin_orbit_per_eV_per_atom": 0.25, "dimensions_of_bonding": 3, "is_polar": false, "nearest_neighbours_Å": {"Na–Na": 3.23, "Na–Pb": 3.31}, "neighbours": {"Na": "9 Na at 3.23 to 3.74 Å and 3 Pb (1 at 3.31 and 2 at 3.50 Å) [cuboctahedron]", "Pb": "12 Na (4 at 3.31 and 8 at 3.50 Å) [cuboctahedron]"}, "lowest_mixture_of_other_formulas": [{"formula": "Na15Pb4", "space_group": "I-43d", "share_of_atoms": 0.95, "formation_energy_eV_per_atom": -0.214, "structure_is_from": "the Materials Project"}, {"formula": "Na", "share_of_atoms": 0.05}], "energy_above_that_mixture_meV_per_atom": 18}, "notes_on_the_results": {"notes": ["The relaxed crystal is itself among the listed phases, one from Alexandria.", "No lower state came from starting with parallel or opposed spins.", "Its electrons could fill whole bands, but these overlap the next by at least 0.93 eV."]}, "run_times": {"relaxation_and_ground_state": ["The learned potential PET-MAD, first guess at the structure, which DFT may not use (5 atoms): 9 s on 4 vCPUs (Intel Xeon).", "Our DFT code, r²SCAN single point, 6 runs: from 8 s (5 atoms, 256 k-points, light settings) to 20 s (10 atoms, 128 k-points, spin-polarised, light settings) on 4 vCPUs (Intel Xeon), summing to 75 s.", "Our DFT code, r²SCAN single point, 2 runs (10 atoms, 128 k-points, spin-polarised, light settings): 13 to 22 s each on 16 vCPUs (Intel Xeon).", "Our DFT code, r²SCAN relaxation (5 atoms, 256 k-points, 5 steps): 15 s on 4 vCPUs (Intel Xeon).", "Our DFT code, r²SCAN single point with band energies (5 atoms, 320 k-points, bands at 210 k-points): 19 s on 4 vCPUs (Intel Xeon).", "Our DFT code, r²SCAN single point with density of states (5 atoms, 6×6×6 k-mesh, 12×12×12 k-mesh for the density of states): 13 s on 4 vCPUs (Intel Xeon).", "Our DFT code, r²SCAN+SOC single point with density of states (5 atoms, 6×6×6 k-mesh, 12×12×12 k-mesh for the density of states): 6 s on 16 vCPUs (AMD EPYC).", "Together these used 20 vCPU-minutes."]}}